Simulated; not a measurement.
{"material": "ZrO2 with Ba on 3.12% of the cation sites and compensating vacancies on 1.56% of the O sites, as a (111) film at +3% biaxial strain", "wanted": "its permittivity, stiffness and piezoelectric constants", "series": ["Fluorite oxides with 1 Ba on cation sites and 1 anion vacancy, in a cell of 32 formula units, as a (111) film at +3% strain: the host changes", "ZrO2 with 1 X on cation sites and 1 anion vacancy, in a cell of 32 formula units, as a (111) film at +3% strain: the element X changes", "ZrO2 with 1 Ba on cation sites and 1 anion vacancy, in a cell of 32 formula units, as a (111) film: the strain changes"], "method": "Plane-wave PAW DFT in our DFT code, at 0 K, in a neutral periodic cell of 32 formula units, Zr31BaO63, with a smooth cutoff centred at 570 eV (510 in HSE06). Structures were searched with the learned potential PET-MAD, and relaxed on the forces of r²SCAN+rVV10. The cations are in one fixed quasi-random arrangement. Vacancies and guest anions are on the lowest sites that a search of each stress-free phase found. The search for the tetragonal phase leans against forms in which Hf and Zr lose their eighth bond, so such a form can lie lower. The film is a bulk cell with no surfaces, whose plane is held at this strain from the same composition's stress-free polar phase (positive is tensile). It can stretch and shear out of that plane. The other phases are clamped to that plane, each in the lowest of the orientations that fit it best. One that wasn't found may last in an orientation that fits less well. Values in r²SCAN, PBEsol and LDA are each relaxed again in that functional, on its own lattice. Gaps are between the last filled and the first empty level on four k-points that include Γ, after a search for lower electronic states, and HSE06's are on the r²SCAN+rVV10 structures. Optical permittivities and Born charges are by perturbation theory, on k-points that our DFT code refines. The ions' harmonic response, the stiffness and the Berry phases are by finite differences on the k-point (¼, ¼, ¼).", "definitions": "Permittivities are relative and at fixed strain, stiffnesses are at fixed field, and piezoelectric constants are the proper ones. All are those of one domain, with no part from moving walls, hopping defects or a change of phase. Axes 1, 2 and 3 are x, y and z, which lie along or near each cell's a, b and c. In the polar phase a is the long axis, and c points along the polarisation as counted from the fluorite structure. The tetragonal phase has a cell like the fluorite's, and its fourfold axis is that of its largest shift, which is usually a. d33f is along the normal of the film, with the plane across it clamped. A mean is a third of the trace. Stiffnesses are the slopes of the stress in the strained state, and C13 is that of σ3. The effective polar frequency is that at which one vibration with all the Born charges' strength would give the ions' part of the permittivity. The shifts are means along axis 3, for a field or a strain along it, and linearity is tested only there. Coordinations are Hoppe's effective ones.", "known_errors": ["Mean errors of r²SCAN+rVV10 against measurements at room temperature, with marks that were set beforehand: monoclinic and polar fluorites' static permittivity, 17% on 4 values (mark 25%); bulk yttria-stabilised zirconia's static permittivity, 21% on 4 values (mark 20%) and 44% on 1 change with doping, which misses; doped tetragonal and cubic films' static permittivity, 41% on 6 values (mark 25%), which misses; yttria-stabilised zirconia's optical permittivity, 9% on 1 value (mark 10%).", "For HfO2 and its alloys alone, the sizes were off by these amounts: static permittivity −31 to +145% (8 values).", "For ZrO2 and its alloys alone, the sizes were off by these amounts: static permittivity −11 to +27% (6 values); optical permittivity +9% (1 value).", "Laboratories differ by up to about half on these permittivities. Stiffnesses, piezoelectric constants, strained films and uncompensated vacancies weren't checked against measurements.", "Against denser k-meshes, in one or two doped cells, the semilocal permittivities, stiffnesses and e33 moved by 0.2% at most, and the shears' e by under 2%, but the one k-point splits tetragonal HfO2's two equal principal values by up to 6%.", "In 16 polar cells VASP, along our DFT code's patterns of shifts, differed on average by 2.9% in the ions' part of ε33, 3.7% in e33 and 0.6% in C33.", "In 3 doped hafnias, the standard deviation between two or three quasi-random arrangements was 0 to 2% in the monoclinic phase's mean static permittivity, 1 to 5% in the polar one's, 18 to 39% in the tetragonal one's and 7 to 43% in e33.", "In 5 doped zirconias, the standard deviation between two or three quasi-random arrangements was 0 to 1% in the monoclinic phase's mean static permittivity, 1 to 10% in the polar one's, 2 to 7% in the tetragonal one's and 3 to 32% in e33."], "doubts": ["Some of these results are doubtful; see the notes after them."], "phases": {"polar orthorhombic (Pca2₁)": {"mean_static_permittivity": {"r²SCAN+rVV10": 30.8, "r²SCAN": 32.9, "PBEsol": 32.5, "LDA": 30.0}, "static_permittivity_normal_to_the_film": {"r²SCAN+rVV10": 29.5, "r²SCAN": 32.1, "PBEsol": 31.2, "LDA": 29.1}, "static_permittivity_11_22_33": {"r²SCAN+rVV10": [23.3, 31.8, 37.2], "r²SCAN": [23.3, 34.1, 41.3], "PBEsol": [24.9, 34.2, 38.5], "LDA": [23.8, 31.0, 35.3]}, "mean_optical_permittivity": {"r²SCAN+rVV10": 4.99, "r²SCAN": 4.95, "PBEsol": 5.45, "LDA": 5.44}, "e33_C_per_m2": {"r²SCAN+rVV10": -1.86, "r²SCAN": -2.38, "PBEsol": -1.81, "LDA": -1.67}, "e31_C_per_m2": {"r²SCAN+rVV10": -3.31, "r²SCAN": -4.64, "PBEsol": -3.14, "LDA": -1.9}, "e32_C_per_m2": {"r²SCAN+rVV10": -2.71, "r²SCAN": -3.23, "PBEsol": -2.61, "LDA": -2.25}, "e15_C_per_m2": {"r²SCAN+rVV10": -0.52, "r²SCAN": -0.58, "PBEsol": -0.56, "LDA": -0.35}, "e24_C_per_m2": {"r²SCAN+rVV10": 0.62, "r²SCAN": 0.53, "PBEsol": 0.66, "LDA": 0.78}, "d33f_pm_per_V": {"r²SCAN+rVV10": 0.37, "r²SCAN": 0.15, "PBEsol": 0.93, "LDA": 1.96}, "C11_C22_C33_GPa": {"r²SCAN+rVV10": [218, 323, 332], "r²SCAN": [139, 306, 312], "PBEsol": [216, 312, 320], "LDA": [284, 340, 345]}, "C23_C13_C12_GPa": {"r²SCAN+rVV10": [93, 48, 68], "r²SCAN": [78, 9, 31], "PBEsol": [91, 51, 69], "LDA": [106, 84, 104]}, "C44_C55_C66_GPa": {"r²SCAN+rVV10": [69, 40, 76], "r²SCAN": [65, 19, 67], "PBEsol": [64, 35, 71], "LDA": [70, 50, 82]}, "gap_eV": {"r²SCAN+rVV10": 4.2, "r²SCAN": 4.23, "PBEsol": 3.7, "LDA": 3.69, "HSE06": 5.29}, "lattice_constants_A": {"r²SCAN+rVV10": [5.361, 5.128, 5.157], "r²SCAN": [5.381, 5.141, 5.17], "PBEsol": [5.342, 5.118, 5.143], "LDA": [5.292, 5.083, 5.103]}, "what_explains_them_in_r²SCAN+rVV10": {"angles_deg": [92.2, 92.2, 91.9], "volume_per_cation_site_A3": 35.37, "density_g_per_cm3": 5.83, "by_element": {"Ba": {"coordination": 7.0, "bond_A": 2.619, "bader_charge_e": 1.54, "mean_born_charge_e": 2.83, "shift_against_O_pm_per_MV_per_cm": 0.99, "shift_against_O_pm_per_percent_of_strain": -2.56}, "Zr": {"coordination": 6.3, "bond_A": 2.148, "bader_charge_e": 2.68, "mean_born_charge_e": 5.35, "shift_against_O_pm_per_MV_per_cm": 1.45, "shift_against_O_pm_per_percent_of_strain": -1.32}, "O": {"coordination": 3.2, "bond_A": 2.15, "bader_charge_e": -1.35, "mean_born_charge_e": -2.68}}, "mean_stress_in_the_plane_GPa": 7.6, "anions'_mean_polar_shift_A": 0.242, "vacancies'_and_guest_anions'_sites": [{"what": "anion vacancy", "bonded_sites": ["Ba", "Zr", "Zr"], "nearest_dopant_A": 2.0}], "effective_polar_frequency_per_cm": 262, "ions'_part_of_the_permittivity_33": {"linear": 32.2, "between fields of ±1 MV/cm": 32.5}, "with_the_ions_clamped": {"e33_C_per_m2": 0.58, "C33_GPa": 393}, "ions'_part_of_e33_C_per_m2": {"linear": -2.44, "between strains of ±0.5%": -2.45}}}, "tetragonal (P4₂/nmc)": {"orientation": "It has its fourfold axis at about 55° to the film's normal.", "mean_static_permittivity": {"r²SCAN+rVV10": 38.5, "r²SCAN": 26.6, "PBEsol": 27.7, "LDA": 27.8}, "static_permittivity_normal_to_the_film": {"r²SCAN+rVV10": 27.1, "r²SCAN": 25.9, "PBEsol": 26.7, "LDA": 25.7}, "static_permittivity's_principal_values": {"r²SCAN+rVV10": [22.6, 29.9, 62.9], "r²SCAN": [20.6, 26.8, 32.4], "PBEsol": [21.6, 27.3, 34.3], "LDA": [21.6, 26.0, 35.7]}, "mean_optical_permittivity": {"r²SCAN+rVV10": 4.98, "r²SCAN": 4.91, "PBEsol": 5.38, "LDA": 5.39}, "gap_eV": {"r²SCAN+rVV10": 4.13, "r²SCAN": 4.17, "PBEsol": 3.65, "LDA": 3.68, "HSE06": 5.24}, "lattice_constants_A": {"r²SCAN+rVV10": [5.198, 5.146, 5.257], "r²SCAN": [5.184, 5.193, 5.274], "PBEsol": [5.156, 5.172, 5.237], "LDA": [5.125, 5.132, 5.183]}, "share_of_Hf_and_Zr_with_eight_bonds_of_those_that_vacancies_allow": {"r²SCAN+rVV10": 0.07, "r²SCAN": 0.07, "PBEsol": 0.11, "LDA": 0.22}, "what_explains_them_in_r²SCAN+rVV10": {"angles_deg": [90.8, 92.9, 93.6], "volume_per_cation_site_A3": 35.03, "density_g_per_cm3": 5.885, "by_element": {"Ba": {"coordination": 7.5, "bond_A": 2.626, "bader_charge_e": 1.55, "mean_born_charge_e": 2.79, "shift_against_O_pm_per_MV_per_cm": 2.24}, "Zr": {"coordination": 6.3, "bond_A": 2.143, "bader_charge_e": 2.69, "mean_born_charge_e": 5.34, "shift_against_O_pm_per_MV_per_cm": 1.09}, "O": {"coordination": 3.2, "bond_A": 2.148, "bader_charge_e": -1.35, "mean_born_charge_e": -2.67}}, "mean_stress_in_the_plane_GPa": 4.2, "anions'_mean_tetragonal_shift_along_a_b_c_A": [0.02, 0.02, 0.31], "vacancies'_and_guest_anions'_sites": [{"what": "anion vacancy", "bonded_sites": ["Ba", "Zr", "Zr", "Zr"], "nearest_dopant_A": 2.2}], "effective_polar_frequency_per_cm": 230, "ions'_part_of_the_permittivity_33": {"linear": 20.8, "between fields of ±1 MV/cm": 32.5}}}, "monoclinic (P2₁/c)": {"orientation": "It has its long axis (when stress-free) at about 55° to the film's normal, its twofold axis at about 55° to the film's normal and the normal within its obtuse angle.", "mean_static_permittivity": {"r²SCAN+rVV10": 21.6, "r²SCAN": 22.1, "PBEsol": 22.5, "LDA": 21.1}, "static_permittivity_normal_to_the_film": {"r²SCAN+rVV10": 22.2, "r²SCAN": 22.6, "PBEsol": 23.0, "LDA": 21.5}, "static_permittivity's_principal_values": {"r²SCAN+rVV10": [17.9, 22.6, 24.2], "r²SCAN": [18.1, 23.2, 25.1], "PBEsol": [18.4, 23.7, 25.4], "LDA": [17.5, 22.2, 23.5]}, "mean_optical_permittivity": {"r²SCAN+rVV10": 4.98, "r²SCAN": 4.94, "PBEsol": 5.41, "LDA": 5.41}, "gap_eV": {"r²SCAN+rVV10": 4.24, "r²SCAN": 4.24, "PBEsol": 3.7, "LDA": 3.69, "HSE06": 5.31}, "lattice_constants_A": {"r²SCAN+rVV10": [5.186, 5.372, 5.012], "r²SCAN": [5.207, 5.382, 5.026], "PBEsol": [5.172, 5.364, 4.997], "LDA": [5.123, 5.329, 4.958]}, "what_explains_them_in_r²SCAN+rVV10": {"angles_deg": [91.0, 96.0, 91.2], "volume_per_cation_site_A3": 34.7, "density_g_per_cm3": 5.942, "by_element": {"Ba": {"coordination": 6.2, "bond_A": 2.586, "bader_charge_e": 1.53, "mean_born_charge_e": 2.9, "shift_against_O_pm_per_MV_per_cm": 0.72}, "Zr": {"coordination": 6.6, "bond_A": 2.142, "bader_charge_e": 2.67, "mean_born_charge_e": 5.3, "shift_against_O_pm_per_MV_per_cm": 0.65}, "O": {"coordination": 3.3, "bond_A": 2.142, "bader_charge_e": -1.34, "mean_born_charge_e": -2.65}}, "mean_stress_in_the_plane_GPa": 0.8, "vacancies'_and_guest_anions'_sites": [{"what": "anion vacancy", "bonded_sites": ["Ba", "Zr", "Zr"], "nearest_dopant_A": 2.1}], "effective_polar_frequency_per_cm": 329, "ions'_part_of_the_permittivity_33": {"linear": 17.8, "between fields of ±1 MV/cm": 17.8}}}}, "changes": {"from": "ZrO2 with Ba on 3.12% of the cation sites and compensating vacancies on 1.56% of the O sites, as a (111) film at 0% biaxial strain", "the polar phase's static permittivity normal to the film": {"r²SCAN+rVV10": 4.0, "r²SCAN": 5.7, "PBEsol": 4.3, "LDA": 4.1, "methods_agree_on_the_sign": "yes"}, "the polar phase's e33, in C/m²": {"r²SCAN+rVV10": -0.21, "r²SCAN": -0.94, "PBEsol": -0.25, "LDA": 0.19, "methods_agree_on_the_sign": "no"}, "the polar phase's d33 with its plane clamped, in pm/V": {"r²SCAN+rVV10": 3.27, "r²SCAN": 3.32, "PBEsol": 3.72, "LDA": 4.42, "methods_agree_on_the_sign": "yes"}, "the tetragonal phase's static permittivity normal to the film, with its fourfold axis at about 55° to the film's normal": {"r²SCAN+rVV10": -25.4, "r²SCAN": -29.9, "PBEsol": -26.4, "LDA": -19.1, "methods_agree_on_the_sign": "yes"}}, "r²SCAN+rVV10_structure_of_the_polar_phase": {"cell_A": [[10.718, -0.176, -0.217], [-0.182, 10.252, -0.217], [-0.182, -0.176, 10.31]], "fractional_positions": {"Ba": "0.0103 0.0258 0.0147", "Zr": "0.9814 0.9869 0.5001; 0.0115 0.7592 0.7533; 0.0135 0.7506 0.2424; 0.9807 0.4839 0.9958; 0.9808 0.4963 0.5056; 0.0149 0.2597 0.7386; 0.0030 0.2690 0.2683; 0.7672 0.9926 0.7515; 0.7618 0.9939 0.2533; 0.7428 0.7615 0.0022; 0.7345 0.7582 0.5017; 0.7625 0.4943 0.7514; 0.7648 0.4979 0.2488; 0.7275 0.2566 0.0002; 0.7306 0.2534 0.5008; 0.4902 0.9835 0.9977; 0.4824 0.9859 0.5009; 0.5153 0.7537 0.7468; 0.5123 0.7531 0.2457; 0.4896 0.4915 0.9992; 0.4835 0.4885 0.4972; 0.5112 0.2533 0.7449; 0.5098 0.2554 0.2488; 0.2648 0.9877 0.7547; 0.2635 0.9919 0.2555; 0.2411 0.7518 0.0000; 0.2318 0.7574 0.5013; 0.2677 0.4993 0.7449; 0.2624 0.4922 0.2466; 0.2512 0.2623 0.9878; 0.2356 0.2529 0.4992", "O": "0.8591 0.8571 0.8704; 0.8869 0.8598 0.6264; 0.8526 0.8638 0.3812; 0.8805 0.8485 0.1360; 0.9314 0.5943 0.8308; 0.8188 0.5970 0.5787; 0.9297 0.5958 0.3334; 0.8203 0.5921 0.0774; 0.8518 0.3600 0.8754; 0.8862 0.3626 0.6246; 0.8571 0.3593 0.3753; 0.8906 0.3587 0.1269; 0.9218 0.1068 0.8008; 0.8133 0.0912 0.5633; 0.9314 0.0939 0.3206; 0.7998 0.1067 0.0879; 0.6128 0.8896 0.8752; 0.6354 0.8906 0.6234; 0.6047 0.8887 0.3743; 0.6372 0.8922 0.1227; 0.6796 0.6535 0.8252; 0.5699 0.6540 0.5751; 0.6789 0.6547 0.3250; 0.5737 0.6560 0.0768; 0.6062 0.3896 0.8734; 0.6362 0.3892 0.6246; 0.6071 0.3906 0.3755; 0.6368 0.3911 0.1247; 0.6720 0.1513 0.8262; 0.5675 0.1539 0.5758; 0.6732 0.1554 0.3253; 0.5534 0.1577 0.0752; 0.3662 0.8555 0.8756; 0.3859 0.8611 0.6277; 0.3557 0.8579 0.3770; 0.3935 0.8645 0.1259; 0.4331 0.5980 0.8310; 0.3216 0.5989 0.5796; 0.4291 0.5925 0.3259; 0.3230 0.5915 0.0791; 0.3619 0.3630 0.8662; 0.3887 0.3598 0.6192; 0.3536 0.3592 0.3690; 0.3908 0.3614 0.1199; 0.4234 0.0996 0.8357; 0.3180 0.0961 0.5798; 0.4264 0.0964 0.3308; 0.2864 0.0940 0.0790; 0.1277 0.8780 0.8696; 0.1338 0.8954 0.6220; 0.1048 0.8861 0.3757; 0.1515 0.8640 0.1365; 0.1787 0.6452 0.8299; 0.0716 0.6564 0.5829; 0.1813 0.6480 0.3321; 0.0783 0.6338 0.0855; 0.1104 0.3843 0.8801; 0.1396 0.3910 0.6248; 0.1075 0.3966 0.3807; 0.1358 0.3469 0.1275; 0.1728 0.1486 0.8289; 0.0677 0.1602 0.5666; 0.1713 0.1526 0.3223"}}, "notes_on_the_results": {"doubts": ["In every method the tetragonal cell has distorted with the cell's own period, and only 7 to 22% of the Hf and Zr that could have eight bonds keep them. That can halve its permittivity.", "The tetragonal phase's ions don't respond linearly to fields of ±1 MV/cm in r²SCAN+rVV10, so its linear values may hold only for much smaller ones."]}, "run_times": ["one phase's search with PET-MAD, and its r²SCAN+rVV10 relaxations in our DFT code, 3 runs (95 atoms): 400 to 775 s each on 4 vCPUs (AMD EPYC).", "one phase's search with PET-MAD, and its r²SCAN+rVV10 relaxations in our DFT code, 3 runs (95 atoms): 798 to 1,360 s each on 8 vCPUs (AMD EPYC).", "one phase's r²SCAN+rVV10 relaxations in our DFT code as a clamped film, with starts and steps from PET-MAD, 3 runs (95 atoms): 197 to 881 s each on 8 vCPUs (Intel Xeon).", "r²SCAN+rVV10 relaxations and responses to fields and strains, for 3 phases, in our DFT code (95 atoms): 2,401 s on 16 vCPUs (AMD EPYC).", "the phases relaxed again in r²SCAN, in our DFT code, with steps from PET-MAD (95 atoms): 321 s on 8 vCPUs (Intel Xeon).", "r²SCAN relaxations and responses to fields and strains, for 3 phases, in our DFT code (95 atoms): 3,062 s on 16 vCPUs (Intel Xeon).", "the phases relaxed again in PBEsol, in our DFT code, with steps from PET-MAD (95 atoms): 279 s on 8 vCPUs (Intel Xeon).", "PBEsol relaxations and responses to fields and strains, for 3 phases, in our DFT code (95 atoms): 1,547 s on 16 vCPUs (Intel Xeon 6975P-C).", "the phases relaxed again in LDA, in our DFT code, with steps from PET-MAD (95 atoms): 229 s on 8 vCPUs (Intel Xeon).", "LDA relaxations and responses to fields and strains, for 3 phases, in our DFT code (95 atoms): 1,288 s on 16 vCPUs (Intel Xeon 6975P-C).", "HSE06 single points in our DFT code, with a search for lower electronic states (95 atoms): 1,166 s on 16 vCPUs (Intel Xeon)."]}